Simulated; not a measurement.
{"formula": "SrAg2O4", "space_group": "I4_1/a", "property": "large polarons", "method": {"name": "r²SCAN, by Fröhlich's model and Feynman's solution of it, from the band masses, the Born charges and the vibrations at Γ", "program": "dft", "known_error": "In our tests on six simple semiconductors and halides, the electrons' coupling lay within 20% of the value that follows from measurements in five (listed by Devreese, arXiv:cond-mat/0004497) and was half of it in CuCl (whose measured phonon we took from memory), and holes, edges of d or f bands and compounds of Pb, Bi or Po weren't tested."}, "notes": ["Masses are in electron masses, at the polar phonons' energy from each band edge, and α is the Fröhlich coupling. The model leaves out short-range forces, which can trap a carrier whatever its α.", "Here k is in the reciprocal vectors of the cell that is given.", "The remaining notes are on the crystal's structure and ground state.", "In our tests on oxides and fluorides of Cu or Ag that is beyond divalent, the gap in r²SCAN was typically 45 to 65% narrower than HSE06's, which may itself be too wide."], "caution": "Some of these results are doubtful; see the notes after them.", "structure": {"origin_choice": 2, "cell": {"a": 6.143, "c": 10.2}, "sites": [["Ag", "8c", 0, 0, 0], ["Sr", "4b", 0, 0.25, 0.625], ["O", "16f", 0.1436, 0.0315, 0.8248]], "relaxed_in": "r²SCAN", "starting_structure": "a calculated one from the Open Quantum Materials Database"}, "values": {"electron_frohlich_coupling": 1.51, "electron_polaron_binding_meV": 65, "electron_polaron_mass_m_e": 3.9, "hole_frohlich_coupling": null, "hole_polaron_binding_meV": null, "hole_polaron_mass_m_e": null, "mean_longitudinal_polar_phonon_meV": 42}, "ground_state": {"method": "r²SCAN", "program": "dft", "energy_above_hull_meV_per_atom": 0, "magnetic_order": "none"}, "notes_on_the_results": {"notes": ["ε∞ is 7.00 and ε₀ is 10.7, and 1/ε∞ − 1/ε₀, as a mean over directions, is 0.0512. The longitudinal polar modes that screen most lie between 17 and 79 meV. One mean stands for them only roughly.", "Electrons, at a point near k = (0, 0, 0.32): the conductivity mass is 2.8, and α uses ⟨√m⟩² = 2.5. Summed over the polar modes, α is 1.51, and with a mean phonon of 42 meV the length √(ħ/2mω) is 6.0 Å. The polaron is bound by 64.6 meV, and its mass is 3.9. With the band's anisotropy, the coupling adds to the polaron's mass, to first order, as α = 1.66 would in a round band. So heavy a carrier, with so short a length, may really be a small polaron, which this model doesn't describe.", "Holes, at the zone-boundary point k = (0.5, 0, 0.5): the conductivity mass is 3.9, and α uses ⟨√m⟩² = 4.9. Summed over the polar modes, α is 2.12, and with a mean phonon of 42 meV the length √(ħ/2mω) is 4.3 Å. The polaron is bound by 91.6 meV, and its mass is 7.1. With the band's anisotropy, the coupling adds to the polaron's mass, to first order, as α = 2.96 would in a round band. By direction and band, the masses run from about 1.9 to 83 or more, so one mass stands for them only roughly. So heavy a carrier, with so short a length, may really be a small polaron, which this model doesn't describe. Many carriers would lie further from the edge than the band was followed, so the conductivity mass and the polaron's mass are rough. The band is no ellipsoid, and by a rough estimate its warping could change the polaron's mass by over a fifth. None of these numbers for the holes counts as a value, since in r²SCAN another valley, or a flat stretch of the band, lies within 0.05 eV of their edge, and the model leaves that out.", "Each band within 0.12 eV of an edge is calculated out to 0.4 Å⁻¹ from it, and interpolated smoothly between the calculated directions. The conductivity mass is from the carriers' mean squared speed in those bands, by Boltzmann's weights. Their kT is set to two fifths of the phonons' energy, so that a parabolic band's current would be carried at that energy.", "For the coupling and the range of masses, a band is taken as a parabola in each direction, which understates α and the polaron's mass where it flattens further out. Where it doesn't reach the phonons' energy, the parabola is fitted where it comes nearest to that, and is rough. In the coupling, a split-off band counts by its Boltzmann factor at 300 K, or is left out if it's over 0.04 eV away and flat in some direction. A polaron's mass is the conductivity mass times the factor that Feynman's whole solution gives for the ellipsoid that best fits its band.", "With so narrow a calculated gap, ε∞ and a light band's mass can be far off, and the polarons' values with them."]}, "run_times": {"this_property": ["r²SCAN DFPT Γ-point phonons, permittivity and Born charges with their ground state (14 atoms, 5×5×5 k-mesh, further k-points of its own for the field's response): 39 s on 16 vCPUs (AMD EPYC).", "r²SCAN single point with band energies, 2 runs (14 atoms, 4×4×4 k-mesh): 10 s (bands at 98 k-points) and 12 s (bands at 189 k-points) on 16 vCPUs (AMD EPYC).", "r²SCAN single point with band energies, 2 runs (14 atoms, 4×4×4 k-mesh, bands at 3 k-points): 8 to 10 s each on 4 vCPUs (AMD EPYC).", "Together these used 17 vCPU-minutes."]}}